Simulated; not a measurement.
{"series": "on several surfaces: Mn(iPr-amd)₂ binds at X–H and loses iPr-amd as HiPr-amd", "what_changes": "the surface", "about": "These values are gathered from the members' own records, and the series may have further members that aren't given here. A pair of members is compared in the methods that have both. The methods disagree on it if two put it in opposite orders, each by more than any stated margin, and it's otherwise too close to tell if one is within that margin. Signs are counted likewise. A percentage is null where the mean size is within the margin. Agreement between methods doesn't show that they're right.", "quantities": [{"quantity": "the barrier from the lowest earlier minimum on the surface to the saddle, in eV", "methods_and_checks": [{"for": ["Si(100)-(2×1), with one H on each dimer atom"], "about": "Plane-wave PAW DFT on slabs in the DFT code, with no zero-point terms. A learned potential proposed the structures, r²SCAN+rVV10 converged them, and any other method is a single point on those. This sort of step hasn't been checked against measurements. Where 17 of our saddles' energies from the gas were set against experiments, mostly for small molecules on silicon and metals, r²SCAN+rVV10 was off by 0.38 eV on average (70% of their mean size), and too low in 16. On the same structures the error was 0.30 eV (55%) in rev-vdW-DF2, 0.28 eV (51%) in RPBE. RPBE has no dispersion term, so can put a state that dispersion binds, as it does a large adsorbed molecule, far too high. The methods' agreement is therefore also counted without it."}, {"for": ["hydroxylated monoclinic HfO₂(-111), with 2.3 terminal OH and 2.3 bridging OH per nm²", "hydroxylated α-Al₂O₃(0001), with 15.3 bridging OH per nm²", "α-cristobalite SiO₂(101) with 4.9 single silanols per nm²", "β-Si₃N₄(0001) with 6.0 NH₂ and 6.0 NH per nm²"], "about": "Plane-wave PAW DFT on slabs in the DFT code, with no zero-point terms. A learned potential proposed the structures, r²SCAN+rVV10 converged them, and any other method is a single point on those. This sort of step missed our check against measurements. Against 4 measured apparent activation energies, of silanes with silica's OH and of water with Al–CH₃, with zero-point terms added, r²SCAN+rVV10 was off by 0.27 eV on average (31% of their mean size), and too low in 2. On the same structures the error was 0.26 eV (30%) in HSE06-D3(BJ), 0.28 eV (33%) in rev-vdW-DF2, 0.48 eV (56%) in RPBE. Of 5 differences over 0.3 eV between those cases, r²SCAN+rVV10 had the right sign in 3, and was off by 0.45 eV (55%) on average. One reference was measured in supercritical CO₂, and one is our slope through two measured rates. No barrier of a metal precursor, or on a nitride, was checked. As a rough test of energies, one molecule's ligand exchanges in r²SCAN+rVV10 released this share of a whole cycle's measured heat, which includes the film's condensation: 72% for Al₂O₃. RPBE has no dispersion term, so can put a state that dispersion binds, as it does a large adsorbed molecule, far too high. The methods' agreement is therefore also counted without it."}], "members": [{"member": "Si(100)-(2×1), with one H on each dimer atom", "note": "Its own record lists a doubt.", "r²SCAN+rVV10": 0.56, "HSE06-D3(BJ)": 0.61, "rev-vdW-DF2": 0.6, "RPBE": 1.62}, {"member": "hydroxylated monoclinic HfO₂(-111), with 2.3 terminal OH and 2.3 bridging OH per nm²", "note": "Its own record lists a doubt.", "r²SCAN+rVV10": 0.41, "HSE06-D3(BJ)": 0.4, "rev-vdW-DF2": 0.22, "RPBE": 0.15, "ωB97M-V": 0.67}, {"member": "hydroxylated α-Al₂O₃(0001), with 15.3 bridging OH per nm²", "note": "Its own record lists a doubt.", "r²SCAN+rVV10": 0.39, "HSE06-D3(BJ)": 0.4, "rev-vdW-DF2": 0.41, "RPBE": 0.79, "ωB97M-V": 0.4}, {"member": "α-cristobalite SiO₂(101) with 4.9 single silanols per nm²", "note": "Its own record lists a doubt.", "r²SCAN+rVV10": 0.15, "HSE06-D3(BJ)": 0.14, "rev-vdW-DF2": 0.21, "RPBE": 0.65, "ωB97M-V": 0.18}, {"member": "β-Si₃N₄(0001) with 6.0 NH₂ and 6.0 NH per nm²", "note": "Its own record lists a doubt. Its path starts with a bond already parted, so its barrier may be only a later part's.", "r²SCAN+rVV10": 0.44, "HSE06-D3(BJ)": 0.51, "rev-vdW-DF2": 0.47, "RPBE": 0.99, "ωB97M-V": 0.53}], "agreement": {"margin": 0.03, "all methods but RPBE": {"on_each_member's_sign": {"agree": 5, "disagree": 0}, "on_each_pair's_order": {"agree": 7, "disagree": 2, "too_close_to_tell": 1}}, "all methods": {"on_each_member's_sign": {"agree": 5, "disagree": 0}, "on_each_pair's_order": {"agree": 7, "disagree": 3}}, "HSE06-D3(BJ) against r²SCAN+rVV10": {"on_each_member's_sign": {"agree": 5, "disagree": 0}, "on_each_pair's_order": {"agree": 8, "disagree": 0, "too_close_to_tell": 2}, "mean_difference": 0.022, "mean_absolute_difference_as_percent_of_the_mean_size": 7.7, "mean_absolute_difference_in_changes_between_members_as_percent_of_their_mean_size": 25.3}, "rev-vdW-DF2 against r²SCAN+rVV10": {"on_each_member's_sign": {"agree": 5, "disagree": 0}, "on_each_pair's_order": {"agree": 7, "disagree": 0, "too_close_to_tell": 3}, "mean_difference": -0.008, "mean_absolute_difference_as_percent_of_the_mean_size": 17.4, "mean_absolute_difference_in_changes_between_members_as_percent_of_their_mean_size": 59.8}, "ωB97M-V against r²SCAN+rVV10": {"on_each_member's_sign": {"agree": 4, "disagree": 0}, "on_each_pair's_order": {"agree": 4, "disagree": 0, "too_close_to_tell": 2}, "mean_difference": 0.0975, "mean_absolute_difference_as_percent_of_the_mean_size": 28.1, "mean_absolute_difference_in_changes_between_members_as_percent_of_their_mean_size": 91.0}, "RPBE against r²SCAN+rVV10": {"on_each_member's_sign": {"agree": 5, "disagree": 0}, "on_each_pair's_order": {"agree": 7, "disagree": 1, "too_close_to_tell": 2}, "mean_difference": 0.45, "mean_absolute_difference_as_percent_of_the_mean_size": 142.1, "mean_absolute_difference_in_changes_between_members_as_percent_of_their_mean_size": 320.7}}}, {"quantity": "the largest rise on the whole way from the reactants to the products, any desorption included, in eV", "methods_and_checks": [{"for": ["Si(100)-(2×1), with one H on each dimer atom"], "about": "Plane-wave PAW DFT on slabs in the DFT code, with no zero-point terms. A learned potential proposed the structures, r²SCAN+rVV10 converged them, and any other method is a single point on those. This sort of step hasn't been checked against measurements. Where 17 of our saddles' energies from the gas were set against experiments, mostly for small molecules on silicon and metals, r²SCAN+rVV10 was off by 0.38 eV on average (70% of their mean size), and too low in 16. On the same structures the error was 0.30 eV (55%) in rev-vdW-DF2, 0.28 eV (51%) in RPBE. RPBE has no dispersion term, so can put a state that dispersion binds, as it does a large adsorbed molecule, far too high. The methods' agreement is therefore also counted without it."}, {"for": ["hydroxylated monoclinic HfO₂(-111), with 2.3 terminal OH and 2.3 bridging OH per nm²", "hydroxylated α-Al₂O₃(0001), with 15.3 bridging OH per nm²", "α-cristobalite SiO₂(101) with 4.9 single silanols per nm²", "β-Si₃N₄(0001) with 6.0 NH₂ and 6.0 NH per nm²"], "about": "Plane-wave PAW DFT on slabs in the DFT code, with no zero-point terms. A learned potential proposed the structures, r²SCAN+rVV10 converged them, and any other method is a single point on those. This sort of step missed our check against measurements. Against 4 measured apparent activation energies, of silanes with silica's OH and of water with Al–CH₃, with zero-point terms added, r²SCAN+rVV10 was off by 0.27 eV on average (31% of their mean size), and too low in 2. On the same structures the error was 0.26 eV (30%) in HSE06-D3(BJ), 0.28 eV (33%) in rev-vdW-DF2, 0.48 eV (56%) in RPBE. Of 5 differences over 0.3 eV between those cases, r²SCAN+rVV10 had the right sign in 3, and was off by 0.45 eV (55%) on average. One reference was measured in supercritical CO₂, and one is our slope through two measured rates. No barrier of a metal precursor, or on a nitride, was checked. As a rough test of energies, one molecule's ligand exchanges in r²SCAN+rVV10 released this share of a whole cycle's measured heat, which includes the film's condensation: 72% for Al₂O₃. RPBE has no dispersion term, so can put a state that dispersion binds, as it does a large adsorbed molecule, far too high. The methods' agreement is therefore also counted without it."}], "members": [{"member": "Si(100)-(2×1), with one H on each dimer atom", "note": "Its own record lists a doubt.", "r²SCAN+rVV10": 1.61, "HSE06-D3(BJ)": 1.66, "rev-vdW-DF2": 1.48, "RPBE": 2.68}, {"member": "hydroxylated monoclinic HfO₂(-111), with 2.3 terminal OH and 2.3 bridging OH per nm²", "note": "Its own record lists a doubt.", "r²SCAN+rVV10": 0.9, "HSE06-D3(BJ)": 1.12, "rev-vdW-DF2": 0.78, "RPBE": 1.68, "ωB97M-V": 1.25}, {"member": "hydroxylated α-Al₂O₃(0001), with 15.3 bridging OH per nm²", "note": "Its own record lists a doubt.", "r²SCAN+rVV10": 1.12, "HSE06-D3(BJ)": 1.16, "rev-vdW-DF2": 0.95, "RPBE": 2.49, "ωB97M-V": 1.28}, {"member": "α-cristobalite SiO₂(101) with 4.9 single silanols per nm²", "note": "Its own record lists a doubt.", "r²SCAN+rVV10": 0.87, "HSE06-D3(BJ)": 0.9, "rev-vdW-DF2": 0.76, "RPBE": 1.28, "ωB97M-V": 0.94}, {"member": "β-Si₃N₄(0001) with 6.0 NH₂ and 6.0 NH per nm²", "note": "Its own record lists a doubt. Its path starts with a bond already parted, so its barrier may be only a later part's.", "r²SCAN+rVV10": 1.26, "HSE06-D3(BJ)": 1.27, "rev-vdW-DF2": 1.05, "RPBE": 2.5, "ωB97M-V": 1.39}], "agreement": {"margin": 0.03, "all methods but RPBE": {"on_each_member's_sign": {"agree": 5, "disagree": 0}, "on_each_pair's_order": {"agree": 8, "disagree": 0, "too_close_to_tell": 2}}, "all methods": {"on_each_member's_sign": {"agree": 5, "disagree": 0}, "on_each_pair's_order": {"agree": 7, "disagree": 0, "too_close_to_tell": 3}}, "HSE06-D3(BJ) against r²SCAN+rVV10": {"on_each_member's_sign": {"agree": 5, "disagree": 0}, "on_each_pair's_order": {"agree": 9, "disagree": 0, "too_close_to_tell": 1}, "mean_difference": 0.07, "mean_absolute_difference_as_percent_of_the_mean_size": 6.1, "mean_absolute_difference_in_changes_between_members_as_percent_of_their_mean_size": 23.9}, "rev-vdW-DF2 against r²SCAN+rVV10": {"on_each_member's_sign": {"agree": 5, "disagree": 0}, "on_each_pair's_order": {"agree": 9, "disagree": 0, "too_close_to_tell": 1}, "mean_difference": -0.148, "mean_absolute_difference_as_percent_of_the_mean_size": 12.8, "mean_absolute_difference_in_changes_between_members_as_percent_of_their_mean_size": 13.6}, "ωB97M-V against r²SCAN+rVV10": {"on_each_member's_sign": {"agree": 4, "disagree": 0}, "on_each_pair's_order": {"agree": 4, "disagree": 0, "too_close_to_tell": 2}, "mean_difference": 0.177, "mean_absolute_difference_as_percent_of_the_mean_size": 17.1, "mean_absolute_difference_in_changes_between_members_as_percent_of_their_mean_size": 62.6}, "RPBE against r²SCAN+rVV10": {"on_each_member's_sign": {"agree": 5, "disagree": 0}, "on_each_pair's_order": {"agree": 8, "disagree": 0, "too_close_to_tell": 2}, "mean_difference": 0.974, "mean_absolute_difference_as_percent_of_the_mean_size": 84.5, "mean_absolute_difference_in_changes_between_members_as_percent_of_their_mean_size": 129.3}}}, {"quantity": "the saddle's energy from the gas, in eV", "methods_and_checks": [{"for": ["Si(100)-(2×1), with one H on each dimer atom"], "about": "Plane-wave PAW DFT on slabs in the DFT code, with no zero-point terms. A learned potential proposed the structures, r²SCAN+rVV10 converged them, and any other method is a single point on those. This sort of step hasn't been checked against measurements. Where 17 of our saddles' energies from the gas were set against experiments, mostly for small molecules on silicon and metals, r²SCAN+rVV10 was off by 0.38 eV on average (70% of their mean size), and too low in 16. On the same structures the error was 0.30 eV (55%) in rev-vdW-DF2, 0.28 eV (51%) in RPBE. RPBE has no dispersion term, so can put a state that dispersion binds, as it does a large adsorbed molecule, far too high. The methods' agreement is therefore also counted without it."}, {"for": ["hydroxylated monoclinic HfO₂(-111), with 2.3 terminal OH and 2.3 bridging OH per nm²", "hydroxylated α-Al₂O₃(0001), with 15.3 bridging OH per nm²", "α-cristobalite SiO₂(101) with 4.9 single silanols per nm²", "β-Si₃N₄(0001) with 6.0 NH₂ and 6.0 NH per nm²"], "about": "Plane-wave PAW DFT on slabs in the DFT code, with no zero-point terms. A learned potential proposed the structures, r²SCAN+rVV10 converged them, and any other method is a single point on those. This sort of step missed our check against measurements. Against 4 measured apparent activation energies, of silanes with silica's OH and of water with Al–CH₃, with zero-point terms added, r²SCAN+rVV10 was off by 0.27 eV on average (31% of their mean size), and too low in 2. On the same structures the error was 0.26 eV (30%) in HSE06-D3(BJ), 0.28 eV (33%) in rev-vdW-DF2, 0.48 eV (56%) in RPBE. Of 5 differences over 0.3 eV between those cases, r²SCAN+rVV10 had the right sign in 3, and was off by 0.45 eV (55%) on average. One reference was measured in supercritical CO₂, and one is our slope through two measured rates. No barrier of a metal precursor, or on a nitride, was checked. As a rough test of energies, one molecule's ligand exchanges in r²SCAN+rVV10 released this share of a whole cycle's measured heat, which includes the film's condensation: 72% for Al₂O₃. RPBE has no dispersion term, so can put a state that dispersion binds, as it does a large adsorbed molecule, far too high. The methods' agreement is therefore also counted without it."}], "members": [{"member": "Si(100)-(2×1), with one H on each dimer atom", "note": "Its own record lists a doubt.", "r²SCAN+rVV10": -0.32, "HSE06-D3(BJ)": -0.49, "rev-vdW-DF2": -0.26, "RPBE": 2.68}, {"member": "hydroxylated monoclinic HfO₂(-111), with 2.3 terminal OH and 2.3 bridging OH per nm²", "note": "Its own record lists a doubt.", "r²SCAN+rVV10": -1.65, "HSE06-D3(BJ)": -1.92, "rev-vdW-DF2": -1.22, "RPBE": 1.61, "ωB97M-V": -1.73}, {"member": "hydroxylated α-Al₂O₃(0001), with 15.3 bridging OH per nm²", "note": "Its own record lists a doubt.", "r²SCAN+rVV10": -1.05, "HSE06-D3(BJ)": -1.3, "rev-vdW-DF2": -0.73, "RPBE": 2.49, "ωB97M-V": -1.29}, {"member": "α-cristobalite SiO₂(101) with 4.9 single silanols per nm²", "note": "Its own record lists a doubt.", "r²SCAN+rVV10": -1.11, "HSE06-D3(BJ)": -1.21, "rev-vdW-DF2": -0.87, "RPBE": 1.28, "ωB97M-V": -1.15}, {"member": "β-Si₃N₄(0001) with 6.0 NH₂ and 6.0 NH per nm²", "note": "Its own record lists a doubt. Its path starts with a bond already parted, so its barrier may be only a later part's.", "r²SCAN+rVV10": -0.59, "HSE06-D3(BJ)": -0.65, "rev-vdW-DF2": -0.23, "RPBE": 2.5, "ωB97M-V": -0.75}], "agreement": {"margin": 0.03, "all methods but RPBE": {"on_each_member's_sign": {"agree": 5, "disagree": 0}, "on_each_pair's_order": {"agree": 8, "disagree": 1, "too_close_to_tell": 1}}, "all methods": {"on_each_member's_sign": {"agree": 0, "disagree": 5}, "on_each_pair's_order": {"agree": 6, "disagree": 2, "too_close_to_tell": 2}}, "HSE06-D3(BJ) against r²SCAN+rVV10": {"on_each_member's_sign": {"agree": 5, "disagree": 0}, "on_each_pair's_order": {"agree": 9, "disagree": 1}, "mean_difference": -0.17, "mean_absolute_difference_as_percent_of_the_mean_size": 18.0, "mean_absolute_difference_in_changes_between_members_as_percent_of_their_mean_size": 17.9}, "rev-vdW-DF2 against r²SCAN+rVV10": {"on_each_member's_sign": {"agree": 5, "disagree": 0}, "on_each_pair's_order": {"agree": 9, "disagree": 0, "too_close_to_tell": 1}, "mean_difference": 0.282, "mean_absolute_difference_as_percent_of_the_mean_size": 29.9, "mean_absolute_difference_in_changes_between_members_as_percent_of_their_mean_size": 27.0}, "ωB97M-V against r²SCAN+rVV10": {"on_each_member's_sign": {"agree": 4, "disagree": 0}, "on_each_pair's_order": {"agree": 5, "disagree": 1}, "mean_difference": -0.13, "mean_absolute_difference_as_percent_of_the_mean_size": 11.8, "mean_absolute_difference_in_changes_between_members_as_percent_of_their_mean_size": 21.0}, "RPBE against r²SCAN+rVV10": {"on_each_member's_sign": {"agree": 0, "disagree": 5}, "on_each_pair's_order": {"agree": 8, "disagree": 1, "too_close_to_tell": 1}, "mean_difference": 3.06, "mean_absolute_difference_as_percent_of_the_mean_size": 323.7, "mean_absolute_difference_in_changes_between_members_as_percent_of_their_mean_size": 80.5}}}, {"quantity": "the adsorption energy, in eV", "methods_and_checks": [{"for": ["Si(100)-(2×1), with one H on each dimer atom"], "about": "Plane-wave PAW DFT on slabs in the DFT code, with no zero-point terms. A learned potential proposed the structures, r²SCAN+rVV10 converged them, and any other method is a single point on those. This sort of step hasn't been checked against measurements. Where 17 of our saddles' energies from the gas were set against experiments, mostly for small molecules on silicon and metals, r²SCAN+rVV10 was off by 0.38 eV on average (70% of their mean size), and too low in 16. On the same structures the error was 0.30 eV (55%) in rev-vdW-DF2, 0.28 eV (51%) in RPBE. RPBE has no dispersion term, so can put a state that dispersion binds, as it does a large adsorbed molecule, far too high. The methods' agreement is therefore also counted without it."}, {"for": ["hydroxylated monoclinic HfO₂(-111), with 2.3 terminal OH and 2.3 bridging OH per nm²", "hydroxylated α-Al₂O₃(0001), with 15.3 bridging OH per nm²", "α-cristobalite SiO₂(101) with 4.9 single silanols per nm²", "β-Si₃N₄(0001) with 6.0 NH₂ and 6.0 NH per nm²"], "about": "Plane-wave PAW DFT on slabs in the DFT code, with no zero-point terms. A learned potential proposed the structures, r²SCAN+rVV10 converged them, and any other method is a single point on those. This sort of step missed our check against measurements. Against 4 measured apparent activation energies, of silanes with silica's OH and of water with Al–CH₃, with zero-point terms added, r²SCAN+rVV10 was off by 0.27 eV on average (31% of their mean size), and too low in 2. On the same structures the error was 0.26 eV (30%) in HSE06-D3(BJ), 0.28 eV (33%) in rev-vdW-DF2, 0.48 eV (56%) in RPBE. Of 5 differences over 0.3 eV between those cases, r²SCAN+rVV10 had the right sign in 3, and was off by 0.45 eV (55%) on average. One reference was measured in supercritical CO₂, and one is our slope through two measured rates. No barrier of a metal precursor, or on a nitride, was checked. As a rough test of energies, one molecule's ligand exchanges in r²SCAN+rVV10 released this share of a whole cycle's measured heat, which includes the film's condensation: 72% for Al₂O₃. RPBE has no dispersion term, so can put a state that dispersion binds, as it does a large adsorbed molecule, far too high. The methods' agreement is therefore also counted without it."}], "members": [{"member": "Si(100)-(2×1), with one H on each dimer atom", "note": "Its own record lists a doubt.", "r²SCAN+rVV10": -0.88, "HSE06-D3(BJ)": -1.1, "rev-vdW-DF2": -0.86, "RPBE": 1.06}, {"member": "hydroxylated monoclinic HfO₂(-111), with 2.3 terminal OH and 2.3 bridging OH per nm²", "note": "Its own record lists a doubt.", "r²SCAN+rVV10": -2.06, "HSE06-D3(BJ)": -2.31, "rev-vdW-DF2": -1.45, "RPBE": 1.68, "ωB97M-V": -2.39}, {"member": "hydroxylated α-Al₂O₃(0001), with 15.3 bridging OH per nm²", "note": "Its own record lists a doubt.", "r²SCAN+rVV10": -1.43, "HSE06-D3(BJ)": -1.69, "rev-vdW-DF2": -1.14, "RPBE": 1.7, "ωB97M-V": -1.69}, {"member": "α-cristobalite SiO₂(101) with 4.9 single silanols per nm²", "note": "Its own record lists a doubt.", "r²SCAN+rVV10": -1.26, "HSE06-D3(BJ)": -1.35, "rev-vdW-DF2": -1.08, "RPBE": 0.63, "ωB97M-V": -1.33}, {"member": "β-Si₃N₄(0001) with 6.0 NH₂ and 6.0 NH per nm²", "note": "Its own record lists a doubt. Its path starts with a bond already parted, so its barrier may be only a later part's.", "r²SCAN+rVV10": -1.04, "HSE06-D3(BJ)": -1.16, "rev-vdW-DF2": -0.7, "RPBE": 1.51, "ωB97M-V": -1.28}], "agreement": {"margin": 0.03, "all methods but RPBE": {"on_each_member's_sign": {"agree": 5, "disagree": 0}, "on_each_pair's_order": {"agree": 9, "disagree": 1}}, "all methods": {"on_each_member's_sign": {"agree": 0, "disagree": 5}, "on_each_pair's_order": {"agree": 2, "disagree": 7, "too_close_to_tell": 1}}, "HSE06-D3(BJ) against r²SCAN+rVV10": {"on_each_member's_sign": {"agree": 5, "disagree": 0}, "on_each_pair's_order": {"agree": 10, "disagree": 0}, "mean_difference": -0.188, "mean_absolute_difference_as_percent_of_the_mean_size": 14.1, "mean_absolute_difference_in_changes_between_members_as_percent_of_their_mean_size": 17.1}, "rev-vdW-DF2 against r²SCAN+rVV10": {"on_each_member's_sign": {"agree": 5, "disagree": 0}, "on_each_pair's_order": {"agree": 9, "disagree": 1}, "mean_difference": 0.288, "mean_absolute_difference_as_percent_of_the_mean_size": 21.6, "mean_absolute_difference_in_changes_between_members_as_percent_of_their_mean_size": 48.7}, "ωB97M-V against r²SCAN+rVV10": {"on_each_member's_sign": {"agree": 4, "disagree": 0}, "on_each_pair's_order": {"agree": 6, "disagree": 0}, "mean_difference": -0.225, "mean_absolute_difference_as_percent_of_the_mean_size": 15.5, "mean_absolute_difference_in_changes_between_members_as_percent_of_their_mean_size": 24.8}, "RPBE against r²SCAN+rVV10": {"on_each_member's_sign": {"agree": 0, "disagree": 5}, "on_each_pair's_order": {"agree": 2, "disagree": 7, "too_close_to_tell": 1}, "mean_difference": 2.65, "mean_absolute_difference_as_percent_of_the_mean_size": 198.7, "mean_absolute_difference_in_changes_between_members_as_percent_of_their_mean_size": 177.8}}}, {"quantity": "the reaction energy, in eV", "methods_and_checks": [{"for": ["Si(100)-(2×1), with one H on each dimer atom"], "about": "Plane-wave PAW DFT on slabs in the DFT code, with no zero-point terms. A learned potential proposed the structures, r²SCAN+rVV10 converged them, and any other method is a single point on those. This sort of step hasn't been checked against measurements. Where 17 of our saddles' energies from the gas were set against experiments, mostly for small molecules on silicon and metals, r²SCAN+rVV10 was off by 0.38 eV on average (70% of their mean size), and too low in 16. On the same structures the error was 0.30 eV (55%) in rev-vdW-DF2, 0.28 eV (51%) in RPBE. RPBE has no dispersion term, so can put a state that dispersion binds, as it does a large adsorbed molecule, far too high. The methods' agreement is therefore also counted without it."}, {"for": ["hydroxylated monoclinic HfO₂(-111), with 2.3 terminal OH and 2.3 bridging OH per nm²", "hydroxylated α-Al₂O₃(0001), with 15.3 bridging OH per nm²", "α-cristobalite SiO₂(101) with 4.9 single silanols per nm²", "β-Si₃N₄(0001) with 6.0 NH₂ and 6.0 NH per nm²"], "about": "Plane-wave PAW DFT on slabs in the DFT code, with no zero-point terms. A learned potential proposed the structures, r²SCAN+rVV10 converged them, and any other method is a single point on those. This sort of step missed our check against measurements. Against 4 measured apparent activation energies, of silanes with silica's OH and of water with Al–CH₃, with zero-point terms added, r²SCAN+rVV10 was off by 0.27 eV on average (31% of their mean size), and too low in 2. On the same structures the error was 0.26 eV (30%) in HSE06-D3(BJ), 0.28 eV (33%) in rev-vdW-DF2, 0.48 eV (56%) in RPBE. Of 5 differences over 0.3 eV between those cases, r²SCAN+rVV10 had the right sign in 3, and was off by 0.45 eV (55%) on average. One reference was measured in supercritical CO₂, and one is our slope through two measured rates. No barrier of a metal precursor, or on a nitride, was checked. As a rough test of energies, one molecule's ligand exchanges in r²SCAN+rVV10 released this share of a whole cycle's measured heat, which includes the film's condensation: 72% for Al₂O₃. RPBE has no dispersion term, so can put a state that dispersion binds, as it does a large adsorbed molecule, far too high. The methods' agreement is therefore also counted without it."}], "members": [{"member": "Si(100)-(2×1), with one H on each dimer atom", "note": "Its own record lists a doubt.", "r²SCAN+rVV10": 0.3, "HSE06-D3(BJ)": 0.04, "rev-vdW-DF2": 0.26, "RPBE": 0.51}, {"member": "hydroxylated monoclinic HfO₂(-111), with 2.3 terminal OH and 2.3 bridging OH per nm²", "note": "Its own record lists a doubt.", "r²SCAN+rVV10": -1.3, "HSE06-D3(BJ)": -1.42, "rev-vdW-DF2": -0.88, "RPBE": 0.8, "ωB97M-V": -1.44}, {"member": "hydroxylated α-Al₂O₃(0001), with 15.3 bridging OH per nm²", "note": "Its own record lists a doubt.", "r²SCAN+rVV10": -0.81, "HSE06-D3(BJ)": -1.01, "rev-vdW-DF2": -0.55, "RPBE": 0.49, "ωB97M-V": -0.95}, {"member": "α-cristobalite SiO₂(101) with 4.9 single silanols per nm²", "note": "Its own record lists a doubt.", "r²SCAN+rVV10": -0.81, "HSE06-D3(BJ)": -0.87, "rev-vdW-DF2": -0.66, "RPBE": 0.07, "ωB97M-V": -0.88}, {"member": "β-Si₃N₄(0001) with 6.0 NH₂ and 6.0 NH per nm²", "note": "Its own record lists a doubt. In RPBE another of its products lies lower. Its path starts with a bond already parted, so its barrier may be only a later part's.", "r²SCAN+rVV10": -0.08, "HSE06-D3(BJ)": -0.27, "rev-vdW-DF2": 0.15, "RPBE": 1.16, "ωB97M-V": -0.21}], "agreement": {"margin": 0.03, "all methods but RPBE": {"on_each_member's_sign": {"agree": 4, "disagree": 1}, "on_each_pair's_order": {"agree": 9, "disagree": 1}}, "all methods": {"on_each_member's_sign": {"agree": 1, "disagree": 4}, "on_each_pair's_order": {"agree": 4, "disagree": 5, "too_close_to_tell": 1}}, "HSE06-D3(BJ) against r²SCAN+rVV10": {"on_each_member's_sign": {"agree": 5, "disagree": 0}, "on_each_pair's_order": {"agree": 9, "disagree": 0, "too_close_to_tell": 1}, "mean_difference": -0.166, "mean_absolute_difference_as_percent_of_the_mean_size": 25.2, "mean_absolute_difference_in_changes_between_members_as_percent_of_their_mean_size": 12.2}, "rev-vdW-DF2 against r²SCAN+rVV10": {"on_each_member's_sign": {"agree": 4, "disagree": 1}, "on_each_pair's_order": {"agree": 9, "disagree": 0, "too_close_to_tell": 1}, "mean_difference": 0.204, "mean_absolute_difference_as_percent_of_the_mean_size": 33.3, "mean_absolute_difference_in_changes_between_members_as_percent_of_their_mean_size": 26.2}, "ωB97M-V against r²SCAN+rVV10": {"on_each_member's_sign": {"agree": 4, "disagree": 0}, "on_each_pair's_order": {"agree": 5, "disagree": 0, "too_close_to_tell": 1}, "mean_difference": -0.12, "mean_absolute_difference_as_percent_of_the_mean_size": 16.0, "mean_absolute_difference_in_changes_between_members_as_percent_of_their_mean_size": 6.0}, "RPBE against r²SCAN+rVV10": {"on_each_member's_sign": {"agree": 1, "disagree": 4}, "on_each_pair's_order": {"agree": 4, "disagree": 4, "too_close_to_tell": 2}, "mean_difference": 1.15, "mean_absolute_difference_as_percent_of_the_mean_size": 173.6, "mean_absolute_difference_in_changes_between_members_as_percent_of_their_mean_size": 106.9}}}]}